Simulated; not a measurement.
{"formula": "C7H7NS4W", "space_group": "P-1", "property": "orbital make-up of the electronic states", "method": {"name": "r²SCAN+rVV10, with Löwdin's projections of the states", "program": "our DFT code", "known_error": "In our tests on 61 crystals, our DFT code and VASP agreed within 0.05 eV on a centre and 1 point on a share nine times in ten, but another choice of orbitals often changes a share by 10 to 60% of itself, and typically moves a centre by 0.1 eV, or by 0.3 for an early metal's d and 0.7 for a metal's p."}, "notes": ["Our DFT code projects the states on free atoms' orbitals, made orthogonal by Löwdin's method, and our own script averages over energy, so counts and shares are approximate.", "A shell's centre is the mean energy of the middle 80% of its filled states, over all its element's atoms, and its marks are the means around their 10% and 90% points. Its count includes its share of the bonds, so a formally empty shell has one too.", "Energies are from the valence-band top, and states are counted down to −12 eV. A shell may have gaps between its marks, so its centre is a mean and needn't be a level. Weight in a distant band can pull a mark far out, and the centre too.", "The shares of the highest filled and the lowest empty state are means over any states that are degenerate with them. Those within 0.3 eV can differ, since a flatter band nearby can outweigh that state.", "The rest of the states lies in shells that aren't named, such as most elements' outer s, or in no orbital, as between the atoms. Most metals' empty p shells aren't projected on, so their neighbours' counts and shares take in part of that weight.", "These states are calculated without spin–orbit coupling, which would split W 5d."], "caution": "Some of these results are doubtful; see the notes after them.", "values": {"filled_shells": {"N 2p": {"electrons_per_atom": 3.6, "centre_eV": -5.5, "lower_mark_eV": -10.7, "upper_mark_eV": -2.3}, "H 1s": {"electrons_per_atom": 0.7, "centre_eV": -6.04, "lower_mark_eV": -10.0, "upper_mark_eV": -2.9}, "W 5d": {"electrons_per_atom": 4.5, "centre_eV": -3.03, "lower_mark_eV": -8.1, "upper_mark_eV": -1.5}, "C 2p": {"electrons_per_atom": 2.8, "centre_eV": -5.39, "lower_mark_eV": -9.6, "upper_mark_eV": -1.8}, "S 3p": {"electrons_per_atom": 4.3, "centre_eV": -2.02, "lower_mark_eV": -4.6, "upper_mark_eV": -0.3}}, "shares_within_0.3_eV_of_the_valence_band_top_percent": {"S 3p": 88, "C 2p": 6, "H 1s": 3, "W 5d": 1, "N 2p": 1, "the rest": 1}, "shares_within_0.3_eV_of_the_conduction_band_bottom_percent": {"W 5d": 57, "S 3p": 34, "C 2p": 4, "the rest": 5}, "shares_of_the_highest_filled_state_percent": {"S 3p": 92, "H 1s": 3, "C 2p": 3, "the rest": 1}, "shares_of_the_lowest_empty_state_percent": {"W 5d": 60, "S 3p": 31, "C 2p": 4, "H 1s": 1, "the rest": 4}}, "structure": {"cell": {"a": 7.49, "b": 8.498, "c": 9.387, "alpha": 73.13, "beta": 74.86, "gamma": 64.94}, "sites": [["N", "2i", 0.0633, 0.0301, 0.2476], ["H", "2i", 0.076, 0.2909, 0.8788], ["H", "2i", 0.259, 0.6128, 0.1915], ["H", "2i", 0.2655, 0.6488, 0.8958], ["H", "2i", 0.321, 0.9808, 0.8637], ["H", "2i", 0.4095, 0.7284, 0.7329], ["H", "2i", 0.4396, 0.6714, 0.3513], ["H", "2i", 0.5054, 0.8147, 0.1877], ["W", "2i", 0.1606, 0.2237, 0.2989], ["C", "2i", 0.0368, 0.1998, 0.8444], ["C", "2i", 0.1187, 0.9168, 0.7894], ["C", "2i", 0.15, 0.7461, 0.1944], ["C", "2i", 0.1727, 0.0294, 0.8357], ["C", "2i", 0.1952, 0.8627, 0.2418], ["C", "2i", 0.259, 0.7316, 0.7818], ["C", "2i", 0.3918, 0.8083, 0.288], ["S", "2i", 0.1861, 0.6319, 0.6716], ["S", "2i", 0.1914, 0.3495, 0.4537], ["S", "2i", 0.2945, 0.3131, 0.0741], ["S", "2i", 0.3842, 0.9495, 0.4032]], "relaxed_in": "r²SCAN+rVV10", "starting_structure": "a measured one from the Crystallography Open Database"}, "ground_state": {"method": "r²SCAN+rVV10", "program": "our DFT code", "energy_above_hull_meV_per_atom": 172, "magnetic_order": "none"}, "notes_on_the_results": {"notes": ["What a shell has below the lowest energy that is counted, as in the 2s bands of N, O and F, is left out, so its count can be short. That limit may run through a band here, so the marks and centres of N 2p and H 1s may depend on it.", "The remaining notes are on the crystal's structure and ground state.", "In our tests on crystals of molecules, so narrow a gap in r²SCAN+rVV10 was typically 25 to 40% narrower than HSE06's."]}, "run_times": {"this_property": ["Our DFT code, r²SCAN+rVV10 single point with density of states (40 atoms, 48 k-points, 504-point k-mesh for the density of states): 2.3 min on 16 vCPUs (AMD EPYC)."]}}